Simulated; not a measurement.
{"formula": "CuGaF6", "space_group": "R-3", "property": "electric field gradients and quadrupole couplings", "method": {"name": "r²SCAN", "program": "dft", "known_error": "In our tests on 74 crystals, none a known magnet or with a U, 83 quadrupole couplings lay typically 10% from the measured ones, but small ones can be far off, and in four salts with nearly degenerate d orbitals Fe's Mössbauer splittings were mostly 1.6 to 3 times too large."}, "notes": ["The gradients are for atoms at rest. Vzz is the tensor's principal value of largest size. A coupling is the size of eQVzz/h, for the isotope's tabulated quadrupole moment Q (Stone, IAEA, INDC(NDS)-0833, 2021).", "The gradients are those of the magnetic state, whose order, uneven filling of the orbitals or slight distortion can give a site a gradient or an asymmetry that the structure's symmetry forbids. Where it makes a site's atoms differ, the largest is given. An NQR line leaves out the hyperfine field of that order, which would split it.", "The remaining notes are on the crystal's structure and ground state.", "r²SCAN can choose the wrong magnetic order, or give one to a crystal that really has none."], "caution": "The crystal's structure or ground state is in some doubt; see the notes after the results.", "structure": {"cell": {"a": 4.853, "c": 13.079}, "sites": [["Cu", "3a", 0, 0, 0], ["Ga", "3b", 0, 0, 0.5], ["F", "18f", 0.0009, 0.3669, 0.7501]], "relaxed_in": "r²SCAN", "starting_structure": "a calculated one, made by putting other elements into a structure from the Materials Project or the Crystallography Open Database and relaxing it with the learned potential PET-OMat"}, "values": {"sites": {"Cu": {"Vzz_1e21_V_per_m2": 0.05, "asymmetry": 0.0, "Vzz_axis": "along c", "isotope": "63Cu", "quadrupole_coupling_size_MHz": 0.264, "highest_NQR_line_MHz": 0.132}, "Ga": {"Vzz_1e21_V_per_m2": -0.44, "asymmetry": 0.0, "isotope": "69Ga", "quadrupole_coupling_size_MHz": 1.81, "highest_NQR_line_MHz": 0.903}, "F": {"Vzz_1e21_V_per_m2": 16.7, "asymmetry": 0.35}}}, "ground_state": {"method": "r²SCAN", "program": "dft", "energy_above_hull_meV_per_atom": 21, "magnetic_order": "antiferromagnetic"}, "notes_on_the_results": {"notes": ["By Löwdin's projections, Cu's d orbitals hold 8.74 electrons, and dxy + dx²−y² − (dxz + dyz)/2 − dz² is +0.01, with z along the axis of Vzz. These counts move charge from anions to cations, so they compare only between sites with like neighbours, and to about 0.03 electron. A positive imbalance makes Vzz more positive, but uneven p orbitals, which aren't counted, often outweigh it.", "The remaining notes are on the crystal's structure and ground state.", "Without a U, the gap in r²SCAN of a compound with moments on an open d shell can be several times too narrow."]}, "run_times": {"this_property": ["r²SCAN single point with electric field gradients (16 atoms, 256 k-points, spin-polarised): 12 s on 16 vCPUs (AMD EPYC).", "r²SCAN single point (16 atoms, 256 k-points, spin-polarised): 13 s on 16 vCPUs (AMD EPYC).", "Together these used 6.7 vCPU-minutes."]}}